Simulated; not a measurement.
{"formula": "Ca3Pd7Ga2", "space_group": "R-3m", "property": "electric field gradients and quadrupole couplings", "method": {"name": "r²SCAN", "program": "our DFT code", "known_error": "In our tests on 74 crystals, 83 quadrupole couplings of various elements lay typically 10% from the measured ones, and within 25% four times in five, though small ones can be far off."}, "notes": ["The gradients are for atoms at rest. Vzz is the tensor's principal value of largest size. A coupling is the size of eQVzz/h, for the isotope's tabulated quadrupole moment Q (Stone, IAEA, INDC(NDS)-0833, 2021). A site's number counts its element's sites in the structure's order."], "caution": "Some of these results are doubtful; see the notes after them.", "structure": {"cell": {"a": 5.551, "c": 24.83}, "sites": [["Ca", "3a", 0, 0, 0], ["Ca", "6c", 0, 0, 0.1407], ["Pd", "3b", 0, 0, 0.5], ["Pd", "18h", 0.1663, 0.8337, 0.2555], ["Ga", "6c", 0, 0, 0.3332]], "relaxed_in": "r²SCAN", "starting_structure": "a calculated one from the Alexandria database"}, "values": {"sites": {"Ca1": {"Vzz_1e21_V_per_m2": 1.35, "asymmetry": 0.0, "isotope": "43Ca", "quadrupole_coupling_size_MHz": 1.33, "highest_NQR_line_MHz": 0.285}, "Ca2": {"Vzz_1e21_V_per_m2": 0.06, "asymmetry": 0.0, "isotope": "43Ca", "quadrupole_coupling_size_MHz": 0.054, "highest_NQR_line_MHz": 0.012}, "Pd1": {"Vzz_1e21_V_per_m2": -8.31, "asymmetry": 0.0, "isotope": "105Pd", "quadrupole_coupling_size_MHz": 133, "highest_NQR_line_MHz": 39.8}, "Pd2": {"Vzz_1e21_V_per_m2": -10.8, "asymmetry": 0.31, "isotope": "105Pd", "quadrupole_coupling_size_MHz": 172, "highest_NQR_line_MHz": 50.6}, "Ga": {"Vzz_1e21_V_per_m2": -9.18, "asymmetry": 0.0, "Vzz_axis": "along c", "isotope": "69Ga", "quadrupole_coupling_size_MHz": 38.0, "highest_NQR_line_MHz": 19.0}}}, "ground_state": {"method": "r²SCAN", "program": "our DFT code", "energy_above_hull_meV_per_atom": 6, "magnetic_order": "none"}, "notes_on_the_results": {"notes": ["By Löwdin's projections, Ga's p orbital along the axis of Vzz holds 0.87 electrons, and the two across it 0.69 each on average. These counts move charge from anions to cations, so they compare only between sites with like neighbours, and to about 0.03 electron. In our tests an imbalance of under 0.2 electron followed the gradient poorly.", "The gradient at Pd1 and Pd2 is what is left of large parts that cancel. In our repeats of gradients over 0.3 × 10²¹ V/m² that passed our other checks, our DFT code's and VASP's sizes differed by over a quarter at 3 of 36 sites of Pd and 12 of 55 of Pt.", "At Ca1, Ca2, Pd1 and Pd2, a coarser mesh of k-points may change the gradient by up to a quarter, or by 0.04 × 10²¹ V/m² where it is small."]}, "run_times": {"this_property": ["Our DFT code, r²SCAN single point with electric field gradients (12 atoms, 864 k-points): 12 s on 16 vCPUs (AMD EPYC).", "Our DFT code, r²SCAN single point with electric field gradients (12 atoms, 450 k-points): 20 s on 4 vCPUs (AMD EPYC).", "Our DFT code, r²SCAN single point (12 atoms, 450 k-points): 36 s on 4 vCPUs (AMD EPYC).", "Together these used 6.9 vCPU-minutes."]}}